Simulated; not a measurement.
{"formula": "Sc3In3TiSe8", "space_group": "R-3m", "property": "relaxed structure and formation energy", "method": {"name": "r²SCAN+rVV10", "program": "dft", "known_error": "On compounds with a large volume per atom in our tests, it missed measured formation enthalpies by 0.06 eV per atom and volumes by 1.7% on average. Its competing phases and elements may have used any of our builds. Put on one zero, their energies agreed within 0.13 meV per atom in nine of ten, but about one magnetic run in fifty ended in another state."}, "notes": ["A learned potential took the relaxation's first steps, and DFT finished it. No distortion of lower symmetry was looked for, except any that an order of spins or orbitals brings, so the crystal may be unstable against one.", "The hull is built from a list of measured and predicted phases of these elements, in the same method. Most of those were relaxed by a learned potential and then loosely by DFT, which in a few left the potential's cell as it was.", "In our tests the cohesive energies of 22 transition metals missed by 0.4 eV per atom on average, and a compound carries its elements' errors in proportion.", "A label such as Se1 counts that element's sites, in the structure's order.", "Our list of phases has no other structure of this formula, so none was compared."], "caution": "Some of these results are doubtful; see the notes after them.", "values": {"formation_energy_eV_per_atom": -1.341, "energy_above_hull_meV_per_atom": 50, "cohesive_energy_eV_per_atom": 4.48, "band_gap_eV": 0.0, "states_at_fermi_level_per_eV_per_atom": 0.11, "unenhanced_sommerfeld_coefficient_mJ_per_K2_per_mol_of_atoms": 0.25, "density_g_per_cm3": 5.07, "volume_Å3_per_atom": 25.33, "magnetic_order": "none", "dimensions_of_bonding": 3, "is_polar": false, "nearest_neighbours_Å": {"Ti–Se": 2.61, "Sc–Se": 2.69, "In–Se": 3.12}, "neighbours": {"Sc": "6 Se (2 at 2.69 and 4 at 2.71 Å) [ScSe₆ octahedron, angles 86 to 94°]", "In": "6 Se (4 at 3.12 and 2 at 3.13 Å)", "Ti": "6 Se at 2.61 Å [TiSe₆ octahedron]", "Se1": "3 Sc at 2.69 Å and 3 In at 3.13 Å", "Se2": "1 Ti at 2.61 Å, 2 Sc at 2.71 Å and 2 In at 3.12 Å"}, "shortest_distances_of_other_pairs_Å": {"Sc–Sc": 3.82, "Sc–Ti": 3.82, "In–In": 3.82}, "lowest_mixture_of_other_formulas": [{"formula": "Sc2Se3", "space_group": "Fddd", "share_of_atoms": 0.5, "formation_energy_eV_per_atom": -1.976, "structure_is_from": "the Materials Project"}, {"formula": "InSe", "space_group": "R3m", "share_of_atoms": 0.267, "formation_energy_eV_per_atom": -0.654, "structure_is_from": "the Materials Project"}, {"formula": "Ti2Se3", "space_group": "P-31c", "share_of_atoms": 0.167, "formation_energy_eV_per_atom": -1.372, "structure_is_from": "the Materials Project"}, {"formula": "In", "share_of_atoms": 0.067}], "energy_above_that_mixture_meV_per_atom": 50}, "structure": {"cell": {"a": 7.643, "c": 22.529}, "sites": [["Sc", "9d", 0.5, 0, 0.5], ["In", "9e", 0.5, 0, 0], ["Ti", "3b", 0, 0, 0.5], ["Se", "6c", 0, 0, 0.2346], ["Se", "18h", 0.1606, 0.8394, 0.567]], "relaxed_in": "r²SCAN+rVV10", "before_relaxation": {"source": "a calculated one from the Alexandria database", "space_group": "R-3m", "cell": {"a": 7.703, "c": 22.913}, "sites": [["Sc", "9d", 0.5, 0, 0.5], ["In", "9e", 0.5, 0, 0], ["Ti", "3b", 0, 0, 0.5], ["Se", "6c", 0, 0, 0.234], ["Se", "18h", 0.1601, 0.8399, 0.5661]]}}, "notes_on_the_results": {"notes": ["The states at the Fermi level are averaged over about 0.1 eV. Its bands overlap so little that this average may be what gives it most of them, so they and the Sommerfeld coefficient are only rough.", "Through its 6 Se, Sc shares edges with 4 Sc, 4 In and 2 Ti, and corners with 6 In. Through its 6 Se, In shares edges with 4 Sc, 4 In and 2 Ti, and corners with 6 Sc. Through its 6 Se, Ti shares edges with 6 Sc and 6 In.", "The formation energy is relative to hcp Sc (ferromagnetic in r²SCAN+rVV10, unlike the real metal; the moments lower that metal by about 40 meV per Sc atom), fcc In, ω-Ti (lower in r²SCAN+rVV10 than its usual form) and trigonal Se.", "No lower state came from starting with parallel or opposed spins.", "It has no gap, as the valence and conduction bands overlap, by at least 0.17 eV.", "Its bands, in r²SCAN+rVV10, touch or overlap only slightly, and that functional can close a real gap."]}, "run_times": {"relaxation_and_ground_state": ["The learned potential PET-MAD, first guess at the structure, which DFT may not use (15 atoms): 15 s on 4 vCPUs (Intel Xeon).", "r²SCAN+rVV10 single point, 4 runs (15 atoms): from 14 s (108 k-points, light settings) to 20 s (25 k-points, spin-polarised) on 4 vCPUs (AMD EPYC), summing to 69 s.", "r²SCAN+rVV10 single point, 6 runs (spin-polarised, light settings): from 8 s (15 atoms, 108 k-points) to 91 s (30 atoms, 64 k-points) on 16 vCPUs, summing to 3.1 min.", "r²SCAN+rVV10 relaxation, 3 runs (15 atoms): from 12 s (245 k-points, 2 steps) to 17 s (100 k-points, 5 steps) on 16 vCPUs (AMD EPYC), summing to 46 s.", "r²SCAN+rVV10 single point with band energies, 4 runs (15 atoms, 5×5×5 k-mesh): from 8 s (bands at 31 k-points) to 30 s (bands at 280 k-points) on 16 vCPUs (AMD EPYC), summing to 67 s.", "Together these used 85 vCPU-minutes."]}}